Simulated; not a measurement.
{"fragment": "RhI", "formula": "RhI", "face": "RhAl(110)", "about": "Part of a network of reactions for the thermal atomic layer deposition of RhAl on itself. The slab was cut from the crystal at rev-vdW-DF2's lattice (a = 2.990 Å), and is 6.4 Å thick, with its lowest 50% of atoms held and Al and Rh outermost. In rev-vdW-DF2 it had the lowest surface energy of 8 endings of 5 low-index faces that aren't polar, each in its smallest cell, at chemical potentials midway between those of the film's equilibria with its two neighbouring solids. In rev-vdW-DF2's tests of this slab with Cl, CO and an adatom, a finer k-mesh than the energies' moved an energy of adsorption by up to 0.04 eV (2.3%), a wider cell (where the site was the same) by 0.009 eV (0.5%), and more held layers by 0.06 eV (3.7%), where the percentages are of those energies' mean size.", "method": "Plane-wave PAW DFT. rev-vdW-DF2 made the structures and vibrations, from starts that learned potentials proposed, and r²SCAN+rVV10, optB88-vdW and RPBE are single points on those structures. optB88-vdW is close kin to rev-vdW-DF2, so their agreement shows little, and RPBE has no dispersion, so it binds large fragments too weakly. A star marks what is adsorbed. Each fragment is alone in its cell on a clean face, where a film that grows is crowded and rough. Energies are electronic, with no zero-point energy unless they say so. The slab is Al32Rh32, with its lowest 32 atoms held, in a cell of 1.01 nm² by 22.5 Å, with a dipole correction. Its k-mesh is 2×2 shifted for structures and 3×3 for energies, which are extrapolated from a Gaussian smearing of 0.2 eV. Each energy had a search for lower electronic states. rev-vdW-DF2's also tested for a magnet, and the other methods have spin only where it found one. Free molecules and solids were relaxed in rev-vdW-DF2 too, in cells and meshes of their own, and each method has one cutoff for them and the slab. Atoms count as bonded within 1.22 times the sum of their covalent radii plus 0.1 Å, and hollows of different stacking aren't told apart. Wavenumbers are with the slab held still, so by the reduced mass the stretch of a bond to one of its atoms is too low, by up to about half where that atom is much the lighter.", "search": "The learned potential PET-MAD relaxed 40 starts, which were made by docking it at random sites. It then tried 16 changes to the lowest. Another learned potential relaxed 48 more starts. DFT relaxed 2 of the proposed structures.", "known_errors": ["Against 9 binding energies of H, O and small molecules on Ru, Rh and Ir, derived from measurements, the mean absolute error was 0.33 eV (29% of the mean size) in rev-vdW-DF2, 0.49 (43%) in r²SCAN+rVV10, 0.33 (29%) in optB88-vdW and 0.29 (25%) in RPBE. In rev-vdW-DF2, all of them were too strong. RPBE's error is mostly that of NH₃ and two alkanes, which it binds too weakly or not at all. In rev-vdW-DF2, 7 differences between them of over 0.2 eV (0.61 on average) were 25% off, and 100% had the right sign. So rev-vdW-DF2 missed our pass mark (0.2 eV and 25%, with differences under 50% off and 85% right in sign). Trends between faces are barely tested. No measured case had a halogen, a precursor or a large ligand, or was on Mo or a compound.", "In all 26 whole reactions that were checked against tabulated enthalpies (of metal halides, carbonyls and RuO₄), all four methods put the way from the gaseous precursor to the film too far uphill, by a mean 1.6 to 1.9 eV a molecule (47% to 57% of the mean size). Their spread doesn't show this error, and how it's shared among the steps is unknown.", "A random 75 early fragments were searched again, about three times as hard and from another seed. In rev-vdW-DF2 that found a state over 0.1 eV lower (3% of a mean formation energy) in 6 of them, by at most 0.8 eV. The larger ones among them had had about 50 to 65 starts on PET-MAD, where later ones have 112."], "formation_energy_eV": {"reaction": "Rh(solid) + HI(g) → RhI* + 0.5 H2(g)", "rev-vdW-DF2": -1.08, "r²SCAN+rVV10": -1.23, "optB88-vdW": -1.16, "RPBE": -0.79, "range": "0.44 eV, 41% of their mean size (0.15 eV without RPBE)", "signs": "agree"}, "in_rev-vdW-DF2": {"bonded": "Rh to 2 Al and 2 Rh; I to 2 Rh", "bonds_to_the_slab_Å": {"Rh1–Al(s)": [2.31, 2.35], "Rh1–Rh(s)": [2.79, 2.83], "I2–Rh(s)": [2.83, 2.96]}, "own_bonds_Å": {"Rh1–I2": 2.68}, "bader_charge_e": -1.15, "bader_charges_e": {"Rh1": -0.96, "I2": -0.19}, "work_function_eV": {"clean": 5.05, "with_it": 4.88}, "d_band_centre_of_the_bonded_atoms_when_clean_eV": -1.61, "largest_move_of_a_slab_atom_Å": 0.17, "wavenumbers_cm-1": "30 56 85 124 156 176", "poses_and_their_eV_above_it_on_the_structures_mesh": [["Rh to 2 Al and 2 Rh; I to 2 Rh", 0.0], ["Rh to 2 Al and 2 Rh; I to 1 Rh", 0.15]], "structure_Å": "Rh1 0.00 0.00 1.64; I2 -2.58 -0.03 2.37; Al(s) 0.98 1.37 0.00; Al(s) -0.78 -1.29 -0.12; Rh(s) 1.85 -1.16 -0.16; Rh(s) -1.71 1.31 -0.13; Rh(s) -3.39 -1.11 -0.12"}, "run_times": ["a search for a fragment's poses with the learned potential PET-MAD (66 atoms): 171 s on 16 vCPUs (Intel Xeon).", "relaxations with a learned potential, and not DFT (66 atoms): 6 s on one shared H100.", "rev-vdW-DF2 relaxation of a slab, 3 runs (64 to 66 atoms): 21 to 58 s each on 16 vCPUs (AMD EPYC).", "rev-vdW-DF2 single point on a slab, with a search for lower electronic states, 3 runs (64 to 66 atoms): 12 to 139 s each on 16 vCPUs (AMD EPYC).", "r²SCAN+rVV10 single point on a slab, with a search for lower electronic states, 2 runs (64 to 66 atoms): 55 to 159 s each on 16 vCPUs (AMD EPYC, Intel Xeon).", "optB88-vdW single point on a slab, with a search for lower electronic states, 2 runs (64 to 66 atoms): 19 to 68 s each on 16 vCPUs (AMD EPYC, Intel Xeon).", "RPBE single point on a slab, with a search for lower electronic states, 2 runs (64 to 66 atoms): 16 to 18 s each on 16 vCPUs (AMD EPYC).", "rev-vdW-DF2 force constants of an adsorbate by finite differences in the DFT code (66 atoms): 131 s on 16 vCPUs (AMD EPYC)."]}